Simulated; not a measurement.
{"material": "PtGe on ZnTe(001)", "family": "semiconductors under one contact", "design": {"semiconductor": "ZnTe", "face": "(001)", "contact": "PtGe"}, "name": "PtGe on ZnTe(001)", "semiconductor": "ZnTe", "semiconductor_face": "(001)", "contact": "PtGe", "contact_structure": "MnP type", "contact_space_group": "Pnma", "spin": "none, so any magnetic order is left out", "terminating_element": null, "segregated_element": null, "method": "Periodic cells of alternating semiconductor and contact, each with two interfaces and its own orientation of the contact, which takes the strain. The learned potential PET-MAD chose each cell's endings and arrangement. Our DFT code then relaxed all but the semiconductor's middle in r²SCAN (PAW, 480 eV). A barrier joins r²SCAN's Fermi level to the bulk's HSE06 band edges through the electrostatic potential in that middle, with spin–orbit coupling in the valence edge. It and the interface energy are means of the cell's two interfaces. The interface energy is against the bulk semiconductor and the strained contact, whose strain energy is the learned potential's, at the chemical potentials given, which are in the middle of any range that is left free, and against the pure element for any added atoms. That with no reservoir has each cell at the potentials that favour it least, of those that the two crystals allow. A relaxation has settled once its forces are under 0.12 eV/Å and the next step promises under 0.03 eV, or once they are under 0.35 eV/Å and two steps have gained under 0.03 eV.", "check_against_measurements": {"summary": "The calculated electron barriers were compared with 84 published values, for cleanly laid metals and a few silicides on 16 semiconductors, and their difference between two semiconductors under one contact was 0.42 eV off (root mean square), or 0.38 eV without two partly finished cases. Diamond, SiC, GaN and ZnO were then set aside, as their barriers had been 0.6 to 1.2 eV off in separate checks of changing the contact, and on the other eleven it was 0.30 eV off, against 0.58 eV for predicting none, with barriers that were 0.16 eV too low on average, and nearly 0.4 eV on ZnS, ZnTe and CdTe. The difference between two contacts on one III–V crystal was worse than predicting none, and so was that between two nitrides or other such compounds on Si or Ge. On Ge, counting a later comparison, six of the seven contacts that were calculated under 0.35 eV measure 0.49 to 0.60. The ordered alloys, InAs, GaSb, AlSb, AlP, BP, BAs, BeTe, CdSe, the polar faces of CdS, compound contacts on any of these but Si and Ge, hole barriers, interface energies and the effect of changing the face are unchecked.", "properties": {"electron barrier": {"bar": "missed, with an error in a change of 0.42 eV, against a bar of 0.40 and 1.50 for predicting no change, once two partly finished cases are counted", "least_change_taken_as_resolved": "0.45 eV"}}, "failed": {"a barrier's change between two contacts on one III–V crystal": "an error in a change of 0.22 eV, against a bar of 0.40 and 0.17 for predicting no change", "a barrier's change between two nitrides or other such compounds on Si or Ge": "an error in a change of 0.36 eV, against a bar of 0.40 and 0.26 for predicting no change"}}, "notes": ["every interface is clean and at 0 K; the search lets the outer 3 to 4 Å of each crystal mix, which for a reactive metal can take up most or all of the contact, as that may be only 11 Å thick", "the search is short and can miss the lowest arrangement, and the barriers have no image lowering or band bending", "the k-mesh is shifted to leave out the zone's centre, so states at a band's very edge aren't sampled; a negative barrier means that the Fermi level lies in the band, and its size is rough", "VASP supplied the band edges' small steps from the k-mesh to the true extrema, and the spin–orbit shift"], "caution": "Some of these results are doubtful; see the notes after them.", "electron_barrier_eV": 1.2, "hole_barrier_eV": 0.76, "hse06_band_gap_eV": 1.96, "interface_energy_J_per_m2": 0.92, "interface_energy_with_no_reservoir_J_per_m2": 1.29, "values_are": "means over the cells", "cells_without_a_result": 0, "barrier_standard_error_eV": 0.11, "barrier_standard_error_is": "from these cells' scatter", "chemical_potentials_against_the_elements_eV": {"Zn": -0.57, "Te": -0.57, "Pt": -0.47, "Ge": -0.47}, "cells": [{"contact_face": "(100)", "contact_strains_percent": [-0.1, -1.2], "area_angstrom2": 112.2, "formula": "Ge40Pt47Te54Zn48", "electron_barrier_eV": 1.11, "hole_barrier_eV": 0.85, "interface_energy_J_per_m2": 0.9, "rough_electron_barriers_at_the_semiconductors_upper_and_lower_faces_from_the_field_in_its_middle_eV": [1.18, 1.03], "k_mesh": [4, 2, 1], "largest_force_eV_per_angstrom": 0.085, "relaxation_settled": true, "thickest_mixed_layer_angstrom": 0.0, "contact_atoms": 87, "contact_atoms_over_3.6_angstrom_from_the_semiconductors": 60, "structure_from_the_learned_potential": {"lattice_angstrom": [[4.324, 4.324, 0.0], [-12.971, 12.971, 0.0], [3.706, -7.751, 39.497]], "species": ["Pt", "Pt", "Pt", "Pt", "Pt", "Pt", "Pt", "Pt", "Pt", "Pt", "Ge", "Ge", "Ge", "Ge", "Ge", "Ge", "Ge", "Ge", "Ge", "Ge", "Pt", "Pt", "Pt", "Pt", "Pt", "Pt", "Pt", "Pt", "Te", "Te", "Te", "Te", "Te", "Te", "Zn", "Zn", "Zn", "Zn", "Zn", "Zn", "Te", "Te", "Te", "Te", "Te", "Te", "Zn", "Zn", "Zn", "Zn", "Zn", "Zn", "Te", "Te", "Te", "Te", "Te", "Te", "Zn", "Zn", "Zn", "Zn", "Zn", "Zn", "Te", "Te", "Te", "Te", "Te", "Te", "Zn", "Zn", "Zn", "Zn", "Zn", "Zn", "Te", "Te", "Te", "Te", "Te", "Te", "Zn", "Zn", "Zn", "Zn", "Zn", "Zn", "Te", "Te", "Te", "Te", "Te", "Te", "Zn", "Zn", "Zn", "Zn", "Zn", "Zn", "Te", "Te", "Te", "Te", "Te", "Te", "Zn", "Zn", "Zn", "Zn", "Zn", "Zn", "Te", "Te", "Te", "Te", "Te", "Te", "Zn", "Zn", "Zn", "Zn", "Zn", "Te", "Te", "Zn", "Te", "Te", "Te", "Te", "Pt", "Pt", "Pt", "Pt", "Pt", "Pt", "Pt", "Pt", "Pt", "Ge", "Ge", "Ge", "Ge", "Ge", "Ge", "Ge", "Ge", "Ge", "Ge", "Pt", "Pt", "Pt", "Pt", "Pt", "Pt", "Pt", "Pt", "Pt", "Pt", "Ge", "Ge", "Ge", "Ge", "Ge", "Ge", "Ge", "Ge", "Ge", "Ge", "Pt", "Pt", "Pt", "Pt", "Pt", "Pt", "Pt", "Pt", "Pt", "Pt", "Ge", "Ge", "Ge", "Ge", "Ge", "Ge", "Ge", "Ge", "Ge", "Ge"], "cartesian_positions_angstrom": [[-11.634, 11.942, -17.748], [1.73, 1.963, -17.759], [-1.191, 1.585, -17.707], [-9.073, 9.412, -17.64], [-3.184, 7.185, -17.611], [-0.785, 4.577, -17.609], [-8.571, 12.282, -17.648], [-6.116, 9.865, -17.605], [-6.556, 6.822, -17.55], [-3.708, 4.156, -17.538], [-3.837, 9.416, -16.558], [-9.042, 14.512, -16.605], [1.442, 4.174, -16.472], [-6.354, 11.98, -16.318], [-1.102, 6.908, -16.233], [-4.724, 6.39, -15.901], [-9.796, 11.046, -15.754], [0.672, 0.84, -15.772], [-2.13, 3.446, -15.674], [-6.829, 8.528, -15.652], [-7.758, 15.844, -15.055], [2.74, 5.473, -14.901], [-0.351, 4.937, -14.845], [2.329, 2.466, -14.865], [-8.262, 12.815, -14.829], [-4.818, 13.1, -14.776], [-0.025, 8.655, -14.704], [-4.613, 8.447, -14.47], [-4.388, 10.835, -13.198], [-0.11, 2.617, -13.1], [-8.475, 10.757, -12.992], [-0.055, 6.666, -12.879], [-4.368, 6.328, -12.838], [-8.496, 14.726, -12.829], [2.101, 2.178, -11.657], [-2.324, 10.807, -11.514], [-6.324, 10.781, -11.447], [-2.182, 2.222, -11.418], [-10.579, 10.801, -11.404], [-2.202, 6.508, -11.344], [2.193, 4.31, -10.033], [-10.82, 13.019, -10.011], [-6.488, 8.623, -9.953], [-2.223, 8.69, -9.904], [-6.428, 12.947, -9.914], [-2.16, 4.343, -9.859], [-8.646, 12.996, -8.44], [-8.638, 17.287, -8.436], [0.056, 4.316, -8.406], [-0.039, 8.658, -8.378], [-8.614, 8.652, -8.367], [-4.364, 8.636, -8.37], [-8.649, 10.838, -6.894], [-8.647, 15.142, -6.9], [-4.33, 6.482, -6.86], [-4.326, 10.808, -6.867], [0.008, 2.149, -6.901], [0.004, 6.477, -6.888], [-2.162, 10.809, -5.35], [-6.486, 10.809, -5.35], [2.162, 6.486, -5.35], [-2.162, 6.486, -5.35], [-6.486, 15.133, -5.35], [2.162, 2.162, -5.35], [-6.486, 8.647, -3.822], [-6.486, 12.971, -3.822], [-2.162, 4.324, -3.822], [-2.162, 8.647, -3.822], [-10.809, 12.971, -3.822], [2.162, 4.324, -3.822], [0.0, 8.647, -2.293], [-4.324, 8.647, -2.293], [4.324, 4.324, -2.293], [0.0, 4.324, -2.293], [-4.324, 12.971, -2.293], [-8.647, 12.971, -2.293], [-4.324, 6.486, -0.764], [-4.324, 10.809, -0.764], [0.0, 2.162, -0.764], [0.0, 6.486, -0.764], [-8.647, 10.809, -0.764], [-8.647, 15.133, -0.764], [2.162, 6.486, 0.764], [-2.162, 6.486, 0.764], [-6.486, 15.133, 0.764], [2.162, 2.162, 0.764], [-2.162, 10.809, 0.764], [-6.486, 10.809, 0.764], [-2.162, 4.324, 2.293], [-2.162, 8.647, 2.293], [-10.809, 12.971, 2.293], [2.162, 4.324, 2.293], [-6.486, 8.647, 2.293], [-6.486, 12.971, 2.293], [4.324, 4.324, 3.822], [0.0, 4.324, 3.822], [-4.324, 12.971, 3.822], [-8.647, 12.971, 3.822], [0.0, 8.647, 3.822], [-4.324, 8.647, 3.822], [0.0, 2.162, 5.35], [0.0, 6.486, 5.35], [-8.647, 10.809, 5.35], [-8.647, 15.133, 5.35], [-4.324, 6.486, 5.35], [-4.324, 10.809, 5.35], [-6.482, 15.177, 6.834], [2.168, 2.092, 6.821], [-2.159, 10.666, 6.884], [-6.489, 10.797, 6.826], [2.135, 6.574, 6.91], [-2.176, 6.526, 6.978], [2.279, 4.292, 8.247], [-6.497, 13.0, 8.314], [-6.471, 8.62, 8.315], [-10.772, 12.964, 8.429], [-1.978, 8.635, 8.532], [-2.142, 4.321, 8.649], [0.231, 4.078, 9.766], [-4.224, 8.743, 9.754], [-4.327, 12.916, 9.759], [-8.567, 13.179, 9.91], [-0.008, 0.133, 9.866], [-8.52, 10.822, 11.179], [-5.058, 6.685, 11.316], [-2.856, 4.329, 11.311], [0.22, 6.13, 11.387], [-4.592, 10.869, 11.4], [-9.108, 15.23, 11.453], [0.183, 2.066, 11.594], [-2.017, 2.476, 13.137], [-7.055, 7.525, 13.123], [-12.179, 12.731, 13.192], [-6.714, 10.836, 13.203], [-1.554, 5.498, 13.274], [-4.398, 4.994, 13.324], [-9.244, 13.246, 13.355], [-4.037, 7.921, 13.402], [-9.667, 10.355, 13.457], [-2.396, 9.588, 14.101], [-4.954, 12.387, 14.141], [2.867, 4.586, 14.145], [-7.606, 14.876, 14.259], [0.127, 7.094, 14.288], [-5.844, 8.953, 14.744], [-0.669, 3.688, 14.807], [-11.01, 14.074, 14.866], [-8.357, 11.621, 15.051], [-3.173, 6.279, 15.046], [1.559, 3.332, 15.776], [-3.17, 11.55, 15.955], [2.009, 6.256, 16.026], [-6.092, 11.14, 16.014], [-8.452, 16.749, 16.096], [-0.597, 8.946, 16.094], [-3.616, 8.59, 16.095], [-5.767, 14.204, 16.159], [-0.956, 5.857, 16.151], [-8.807, 13.822, 16.217], [-5.284, 6.892, 17.093], [-7.821, 9.462, 17.089], [-10.492, 12.135, 17.194], [-0.036, 1.725, 17.121], [-2.66, 4.185, 17.135], [-4.388, 10.356, 17.833], [-6.988, 12.939, 17.89], [-9.601, 15.57, 17.956], [0.823, 5.082, 17.892], [-1.825, 7.718, 17.859], [-4.071, 8.077, 18.936], [-6.654, 10.685, 18.912], [-9.218, 13.292, 19.063], [1.14, 2.889, 19.0], [-1.491, 5.472, 18.957], [-7.042, 7.714, 18.876], [-9.594, 10.327, 18.982], [-12.212, 12.9, 19.006], [-1.852, 2.478, 18.94], [-4.456, 5.109, 18.931], [-2.362, 9.762, 20.011], [-4.962, 12.386, 20.021], [-7.5, 14.951, 20.093], [2.841, 4.6, 20.174], [0.196, 7.155, 20.003], [-5.852, 8.897, 20.738], [-8.409, 11.482, 20.858], [-10.933, 14.14, 20.841], [-0.727, 3.731, 20.793], [-3.248, 6.248, 20.786]]}, "structure_relaxed_in_r2scan": {"lattice_angstrom": [[4.324, 4.324, 0.0], [-12.971, 12.971, 0.0], [3.715, -7.744, 39.499]], "species": ["Pt", "Pt", "Pt", "Pt", "Pt", "Pt", "Pt", "Pt", "Pt", "Pt", "Ge", "Ge", "Ge", "Ge", "Ge", "Ge", "Ge", "Ge", "Ge", "Ge", "Pt", "Pt", "Pt", "Pt", "Pt", "Pt", "Pt", "Pt", "Te", "Te", "Te", "Te", "Te", "Te", "Zn", "Zn", "Zn", "Zn", "Zn", "Zn", "Te", "Te", "Te", "Te", "Te", "Te", "Zn", "Zn", "Zn", "Zn", "Zn", "Zn", "Te", "Te", "Te", "Te", "Te", "Te", "Zn", "Zn", "Zn", "Zn", "Zn", "Zn", "Te", "Te", "Te", "Te", "Te", "Te", "Zn", "Zn", "Zn", "Zn", "Zn", "Zn", "Te", "Te", "Te", "Te", "Te", "Te", "Zn", "Zn", "Zn", "Zn", "Zn", "Zn", "Te", "Te", "Te", "Te", "Te", "Te", "Zn", "Zn", "Zn", "Zn", "Zn", "Zn", "Te", "Te", "Te", "Te", "Te", "Te", "Zn", "Zn", "Zn", "Zn", "Zn", "Zn", "Te", "Te", "Te", "Te", "Te", "Te", "Zn", "Zn", "Zn", "Zn", "Zn", "Te", "Te", "Zn", "Te", "Te", "Te", "Te", "Pt", "Pt", "Pt", "Pt", "Pt", "Pt", "Pt", "Pt", "Pt", "Ge", "Ge", "Ge", "Ge", "Ge", "Ge", "Ge", "Ge", "Ge", "Ge", "Pt", "Pt", "Pt", "Pt", "Pt", "Pt", "Pt", "Pt", "Pt", "Pt", "Ge", "Ge", "Ge", "Ge", "Ge", "Ge", "Ge", "Ge", "Ge", "Ge", "Pt", "Pt", "Pt", "Pt", "Pt", "Pt", "Pt", "Pt", "Pt", "Pt", "Ge", "Ge", "Ge", "Ge", "Ge", "Ge", "Ge", "Ge", "Ge", "Ge"], "cartesian_positions_angstrom": [[-11.674, 11.935, -17.769], [1.693, 1.937, -17.709], [-1.223, 1.582, -17.737], [-9.108, 9.391, -17.605], [-3.278, 7.172, -17.587], [-0.847, 4.549, -17.576], [-8.653, 12.269, -17.607], [-6.16, 9.872, -17.632], [-6.55, 6.814, -17.622], [-3.762, 4.161, -17.54], [-3.87, 9.461, -16.599], [-9.071, 14.484, -16.612], [1.404, 4.195, -16.511], [-6.376, 11.985, -16.303], [-1.163, 6.938, -16.218], [-4.806, 6.418, -15.864], [-9.83, 11.051, -15.703], [0.636, 0.799, -15.757], [-2.169, 3.505, -15.607], [-6.796, 8.522, -15.663], [-7.825, 15.808, -15.057], [2.71, 5.496, -14.928], [-0.346, 5.008, -14.859], [2.266, 2.488, -14.9], [-8.238, 12.817, -14.761], [-4.763, 13.068, -14.789], [-0.085, 8.693, -14.699], [-4.572, 8.477, -14.489], [-4.32, 10.846, -13.19], [-0.068, 2.616, -13.159], [-8.465, 10.734, -13.017], [-0.064, 6.679, -12.884], [-4.334, 6.367, -12.846], [-8.466, 14.732, -12.808], [2.117, 2.144, -11.665], [-2.282, 10.817, -11.508], [-6.298, 10.778, -11.474], [-2.164, 2.192, -11.467], [-10.553, 10.793, -11.409], [-2.18, 6.5, -11.338], [2.193, 4.294, -10.04], [-10.811, 13.0, -10.002], [-6.47, 8.637, -9.94], [-2.217, 8.692, -9.892], [-6.407, 12.934, -9.916], [-2.148, 4.315, -9.872], [-8.632, 12.992, -8.454], [-8.642, 17.28, -8.449], [0.058, 4.31, -8.42], [-0.025, 8.653, -8.392], [-8.606, 8.65, -8.371], [-4.352, 8.64, -8.367], [-8.646, 10.838, -6.89], [-8.644, 15.136, -6.897], [-4.326, 6.48, -6.859], [-4.321, 10.81, -6.858], [0.01, 2.143, -6.898], [0.006, 6.474, -6.886], [-2.162, 10.809, -5.35], [-6.486, 10.809, -5.35], [2.162, 6.486, -5.35], [-2.162, 6.486, -5.35], [-6.486, 15.133, -5.35], [2.162, 2.162, -5.35], [-6.486, 8.647, -3.822], [-6.486, 12.971, -3.822], [-2.162, 4.324, -3.822], [-2.162, 8.647, -3.822], [-10.809, 12.971, -3.822], [2.162, 4.324, -3.822], [0.0, 8.647, -2.293], [-4.324, 8.647, -2.293], [4.324, 4.324, -2.293], [0.0, 4.324, -2.293], [-4.324, 12.971, -2.293], [-8.647, 12.971, -2.293], [-4.324, 6.486, -0.764], [-4.324, 10.809, -0.764], [0.0, 2.162, -0.764], [0.0, 6.486, -0.764], [-8.647, 10.809, -0.764], [-8.647, 15.133, -0.764], [2.162, 6.486, 0.764], [-2.162, 6.486, 0.764], [-6.486, 15.133, 0.764], [2.162, 2.162, 0.764], [-2.162, 10.809, 0.764], [-6.486, 10.809, 0.764], [-2.162, 4.324, 2.293], [-2.162, 8.647, 2.293], [-10.809, 12.971, 2.293], [2.162, 4.324, 2.293], [-6.486, 8.647, 2.293], [-6.486, 12.971, 2.293], [4.324, 4.324, 3.822], [0.0, 4.324, 3.822], [-4.324, 12.971, 3.822], [-8.647, 12.971, 3.822], [0.0, 8.647, 3.822], [-4.324, 8.647, 3.822], [0.0, 2.162, 5.35], [0.0, 6.486, 5.35], [-8.647, 10.809, 5.35], [-8.647, 15.133, 5.35], [-4.324, 6.486, 5.35], [-4.324, 10.809, 5.35], [-6.482, 15.178, 6.853], [2.17, 2.083, 6.835], [-2.158, 10.663, 6.886], [-6.49, 10.79, 6.843], [2.137, 6.559, 6.923], [-2.176, 6.535, 6.976], [2.292, 4.279, 8.269], [-6.48, 12.999, 8.319], [-6.441, 8.603, 8.306], [-10.754, 12.968, 8.448], [-1.959, 8.632, 8.518], [-2.139, 4.318, 8.639], [0.232, 4.079, 9.79], [-4.191, 8.734, 9.767], [-4.296, 12.854, 9.762], [-8.524, 13.162, 9.953], [0.016, 0.155, 9.896], [-8.508, 10.765, 11.15], [-5.06, 6.677, 11.323], [-2.786, 4.334, 11.318], [0.182, 6.172, 11.367], [-4.573, 10.848, 11.432], [-9.145, 15.214, 11.469], [0.19, 2.073, 11.639], [-2.043, 2.461, 13.109], [-7.059, 7.53, 13.134], [-12.203, 12.733, 13.202], [-6.736, 10.85, 13.162], [-1.531, 5.476, 13.264], [-4.402, 5.007, 13.307], [-9.265, 13.29, 13.377], [-4.091, 7.949, 13.388], [-9.676, 10.414, 13.409], [-2.4, 9.576, 14.076], [-4.983, 12.434, 14.101], [2.818, 4.565, 14.105], [-7.596, 14.888, 14.257], [0.115, 7.104, 14.259], [-5.863, 8.953, 14.777], [-0.684, 3.668, 14.812], [-11.036, 14.09, 14.896], [-8.369, 11.607, 15.046], [-3.192, 6.287, 15.019], [1.554, 3.352, 15.805], [-3.179, 11.538, 15.947], [2.016, 6.26, 16.016], [-6.1, 11.161, 15.955], [-8.447, 16.744, 16.081], [-0.606, 8.92, 16.089], [-3.602, 8.587, 16.081], [-5.796, 14.184, 16.145], [-0.965, 5.884, 16.094], [-8.786, 13.816, 16.179], [-5.298, 6.878, 17.081], [-7.839, 9.456, 17.074], [-10.489, 12.131, 17.175], [-0.071, 1.698, 17.159], [-2.663, 4.19, 17.121], [-4.393, 10.357, 17.811], [-6.983, 12.94, 17.911], [-9.602, 15.555, 17.925], [0.792, 5.091, 17.866], [-1.834, 7.722, 17.864], [-4.1, 8.065, 18.915], [-6.657, 10.661, 18.87], [-9.225, 13.27, 19.029], [1.135, 2.881, 18.977], [-1.521, 5.481, 18.928], [-7.04, 7.721, 18.89], [-9.578, 10.335, 19.005], [-12.186, 12.895, 19.016], [-1.866, 2.514, 18.955], [-4.459, 5.124, 18.938], [-2.374, 9.765, 20.009], [-4.965, 12.382, 20.013], [-7.507, 14.953, 20.116], [2.834, 4.608, 20.12], [0.159, 7.169, 20.026], [-5.886, 8.885, 20.758], [-8.446, 11.488, 20.887], [-10.949, 14.11, 20.843], [-0.742, 3.752, 20.792], [-3.272, 6.224, 20.812]]}}, {"contact_face": "(010)", "contact_strains_percent": [5.9, -0.1], "area_angstrom2": 37.4, "formula": "Ge16Pt17Te18Zn18", "electron_barrier_eV": 1.07, "hole_barrier_eV": 0.89, "interface_energy_J_per_m2": 0.89, "k_mesh": [4, 4, 1], "largest_force_eV_per_angstrom": 0.087, "relaxation_settled": true, "thickest_mixed_layer_angstrom": 0.5, "contact_atoms": 33, "contact_atoms_over_3.6_angstrom_from_the_semiconductors": 18, "structure_from_the_learned_potential": {"lattice_angstrom": [[4.324, 4.324, 0.0], [-4.324, 4.324, 0.0], [1.067, 2.922, 42.386]], "species": ["Pt", "Pt", "Ge", "Ge", "Zn", "Pt", "Ge", "Pt", "Te", "Te", "Zn", "Zn", "Te", "Te", "Zn", "Zn", "Te", "Te", "Zn", "Zn", "Te", "Te", "Zn", "Zn", "Te", "Te", "Zn", "Zn", "Te", "Te", "Zn", "Zn", "Te", "Te", "Zn", "Zn", "Te", "Te", "Zn", "Zn", "Te", "Te", "Ge", "Pt", "Zn", "Ge", "Ge", "Pt", "Pt", "Pt", "Ge", "Ge", "Pt", "Ge", "Pt", "Pt", "Ge", "Pt", "Ge", "Ge", "Pt", "Ge", "Pt", "Pt", "Ge", "Pt", "Ge", "Ge", "Pt"], "cartesian_positions_angstrom": [[3.814, 4.536, -16.857], [1.205, 2.772, -16.786], [-1.278, 2.666, -16.681], [-0.739, 6.166, -16.706], [1.888, 4.718, -15.257], [1.044, 7.132, -15.258], [-3.061, 5.24, -15.041], [-0.628, 4.386, -14.856], [-0.037, 2.322, -13.061], [-0.073, 6.412, -12.949], [2.109, 6.402, -11.471], [2.051, 2.269, -11.457], [-2.167, 4.333, -10.016], [2.182, 4.334, -9.869], [-0.034, 4.331, -8.411], [-4.273, 4.32, -8.389], [0.001, 2.168, -6.886], [0.001, 6.482, -6.879], [2.162, 6.486, -5.35], [2.162, 2.162, -5.35], [-2.162, 4.324, -3.822], [2.162, 4.324, -3.822], [4.324, 4.324, -2.293], [0.0, 4.324, -2.293], [0.0, 2.162, -0.764], [0.0, 6.486, -0.764], [2.162, 6.486, 0.764], [2.162, 2.162, 0.764], [-2.162, 4.324, 2.293], [2.162, 4.324, 2.293], [4.324, 4.324, 3.822], [0.0, 4.324, 3.822], [0.0, 2.162, 5.35], [0.0, 6.486, 5.35], [2.163, 6.529, 6.862], [2.16, 2.123, 6.871], [2.151, 4.332, 8.34], [-2.163, 4.317, 8.482], [4.229, 4.289, 9.91], [0.081, 4.297, 9.93], [0.095, 2.121, 11.457], [-0.012, 6.476, 11.513], [-2.037, 3.067, 13.054], [-2.129, 5.631, 13.182], [2.466, 3.777, 13.495], [0.408, 0.691, 14.86], [-0.359, 5.459, 14.965], [2.241, 5.801, 14.914], [0.63, 3.118, 15.225], [0.518, 7.439, 16.492], [-1.281, 3.252, 16.763], [2.425, 3.94, 16.748], [-2.043, 5.716, 16.92], [0.381, 0.481, 18.446], [2.238, 5.748, 18.478], [0.536, 3.029, 18.59], [-0.236, 5.524, 18.578], [0.58, 7.414, 20.262], [-1.228, 3.25, 20.333], [2.41, 3.914, 20.265], [-2.068, 5.727, 20.319], [0.389, 0.556, 22.046], [2.187, 5.687, 22.024], [0.538, 3.038, 22.137], [-0.353, 5.512, 22.127], [0.544, 7.381, 23.766], [-1.282, 3.233, 23.858], [2.412, 3.909, 23.808], [-2.088, 5.688, 23.966]]}, "structure_relaxed_in_r2scan": {"lattice_angstrom": [[4.324, 4.324, 0.0], [-4.324, 4.324, 0.0], [1.064, 2.946, 42.362]], "species": ["Pt", "Pt", "Ge", "Ge", "Zn", "Pt", "Ge", "Pt", "Te", "Te", "Zn", "Zn", "Te", "Te", "Zn", "Zn", "Te", "Te", "Zn", "Zn", "Te", "Te", "Zn", "Zn", "Te", "Te", "Zn", "Zn", "Te", "Te", "Zn", "Zn", "Te", "Te", "Zn", "Zn", "Te", "Te", "Zn", "Zn", "Te", "Te", "Ge", "Pt", "Zn", "Ge", "Ge", "Pt", "Pt", "Pt", "Ge", "Ge", "Pt", "Ge", "Pt", "Pt", "Ge", "Pt", "Ge", "Ge", "Pt", "Ge", "Pt", "Pt", "Ge", "Pt", "Ge", "Ge", "Pt"], "cartesian_positions_angstrom": [[3.831, 4.513, -16.841], [1.203, 2.739, -16.79], [-1.264, 2.661, -16.668], [-0.71, 6.192, -16.644], [1.871, 4.699, -15.269], [1.109, 7.113, -15.226], [-3.056, 5.22, -15.043], [-0.621, 4.367, -14.78], [-0.056, 2.333, -13.039], [-0.093, 6.403, -12.965], [2.08, 6.418, -11.475], [2.032, 2.279, -11.459], [-2.182, 4.342, -10.01], [2.186, 4.346, -9.864], [-0.04, 4.336, -8.43], [-4.273, 4.328, -8.389], [-0.001, 2.177, -6.882], [-0.0, 6.485, -6.878], [2.162, 6.486, -5.35], [2.162, 2.162, -5.35], [-2.162, 4.324, -3.822], [2.162, 4.324, -3.822], [4.324, 4.324, -2.293], [0.0, 4.324, -2.293], [0.0, 2.162, -0.764], [0.0, 6.486, -0.764], [2.162, 6.486, 0.764], [2.162, 2.162, 0.764], [-2.162, 4.324, 2.293], [2.162, 4.324, 2.293], [4.324, 4.324, 3.822], [0.0, 4.324, 3.822], [0.0, 2.162, 5.35], [0.0, 6.486, 5.35], [2.162, 6.535, 6.87], [2.159, 2.121, 6.89], [2.137, 4.342, 8.328], [-2.179, 4.311, 8.479], [4.202, 4.306, 9.928], [0.065, 4.31, 9.938], [0.116, 2.142, 11.458], [-0.057, 6.49, 11.509], [-2.033, 3.042, 13.059], [-2.127, 5.607, 13.191], [2.51, 3.723, 13.549], [0.413, 0.635, 14.871], [-0.332, 5.427, 14.945], [2.235, 5.766, 14.896], [0.611, 3.066, 15.199], [0.5, 7.407, 16.567], [-1.306, 3.23, 16.722], [2.396, 3.967, 16.749], [-2.034, 5.706, 16.874], [0.403, 0.507, 18.467], [2.254, 5.758, 18.539], [0.565, 3.08, 18.512], [-0.219, 5.562, 18.518], [0.553, 7.417, 20.323], [-1.217, 3.253, 20.278], [2.396, 3.911, 20.284], [-2.054, 5.713, 20.248], [0.429, 0.566, 22.091], [2.218, 5.714, 22.044], [0.529, 3.04, 22.075], [-0.327, 5.54, 22.077], [0.553, 7.402, 23.84], [-1.247, 3.255, 23.846], [2.408, 3.906, 23.782], [-2.055, 5.699, 23.9]]}}, {"contact_face": "(001)", "contact_strains_percent": [4.1, 0.5], "area_angstrom2": 112.2, "formula": "Ge50Pt60Te43Zn48", "electron_barrier_eV": 1.42, "hole_barrier_eV": 0.54, "interface_energy_J_per_m2": 0.95, "rough_electron_barriers_at_the_semiconductors_upper_and_lower_faces_from_the_field_in_its_middle_eV": [1.58, 1.26], "k_mesh": [4, 2, 1], "largest_force_eV_per_angstrom": 0.074, "relaxation_settled": true, "thickest_mixed_layer_angstrom": 0.1, "contact_atoms": 110, "contact_atoms_over_3.6_angstrom_from_the_semiconductors": 71, "structure_from_the_learned_potential": {"lattice_angstrom": [[4.324, 8.647, 0.0], [-8.647, 8.647, 0.0], [-0.235, 3.142, 39.236]], "species": ["Pt", "Pt", "Pt", "Pt", "Pt", "Ge", "Ge", "Ge", "Ge", "Ge", "Ge", "Ge", "Ge", "Ge", "Ge", "Pt", "Pt", "Pt", "Pt", "Pt", "Pt", "Pt", "Pt", "Pt", "Pt", "Zn", "Zn", "Zn", "Zn", "Zn", "Zn", "Te", "Te", "Te", "Te", "Te", "Te", "Zn", "Zn", "Zn", "Zn", "Zn", "Zn", "Te", "Te", "Te", "Te", "Te", "Te", "Zn", "Zn", "Zn", "Zn", "Zn", "Zn", "Te", "Te", "Te", "Te", "Te", "Te", "Zn", "Zn", "Zn", "Zn", "Zn", "Zn", "Te", "Te", "Te", "Te", "Te", "Te", "Zn", "Zn", "Zn", "Zn", "Zn", "Zn", "Te", "Te", "Te", "Te", "Te", "Te", "Zn", "Zn", "Zn", "Zn", "Zn", "Zn", "Te", "Te", "Te", "Te", "Te", "Te", "Zn", "Zn", "Zn", "Zn", "Zn", "Zn", "Te", "Te", "Te", "Te", "Te", "Te", "Zn", "Zn", "Te", "Zn", "Zn", "Zn", "Zn", "Pt", "Pt", "Pt", "Pt", "Pt", "Pt", "Pt", "Pt", "Pt", "Pt", "Ge", "Ge", "Ge", "Ge", "Ge", "Ge", "Ge", "Ge", "Ge", "Ge", "Pt", "Pt", "Pt", "Pt", "Pt", "Pt", "Pt", "Pt", "Pt", "Pt", "Ge", "Ge", "Ge", "Ge", "Ge", "Ge", "Ge", "Ge", "Ge", "Ge", "Pt", "Pt", "Pt", "Pt", "Pt", "Pt", "Pt", "Pt", "Pt", "Pt", "Ge", "Ge", "Ge", "Ge", "Ge", "Ge", "Ge", "Ge", "Ge", "Ge", "Pt", "Pt", "Pt", "Pt", "Pt", "Pt", "Pt", "Pt", "Pt", "Pt", "Ge", "Ge", "Ge", "Ge", "Ge", "Ge", "Ge", "Ge", "Ge", "Ge", "Pt", "Pt", "Pt", "Pt", "Pt"], "cartesian_positions_angstrom": [[-1.145, 1.492, -15.51], [-6.337, 11.875, -15.495], [-0.4, 8.395, -15.435], [-3.725, 6.689, -15.422], [-2.852, 13.661, -15.417], [-0.362, 12.89, -14.82], [-7.296, 9.314, -14.767], [-1.23, 5.98, -14.748], [-3.837, 11.057, -14.781], [2.281, 7.5, -14.49], [1.477, 4.732, -13.618], [-1.856, 3.026, -13.622], [-4.584, 8.244, -13.593], [-1.104, 10.048, -13.598], [-3.744, 15.076, -13.452], [1.326, 9.422, -13.348], [0.605, 2.427, -13.231], [-4.635, 12.707, -13.185], [-5.481, 5.918, -13.126], [-2.067, 7.598, -13.014], [0.188, 11.971, -12.632], [-0.776, 4.99, -12.546], [-3.358, 10.136, -12.52], [-6.893, 8.454, -12.468], [2.586, 6.37, -12.166], [-2.343, 12.468, -12.077], [0.26, 7.38, -12.097], [3.607, 9.321, -12.038], [-3.289, 5.718, -11.84], [-5.88, 10.909, -11.737], [-6.218, 6.546, -10.804], [-2.306, 8.694, -10.272], [-6.398, 13.043, -10.077], [-2.206, 4.017, -10.081], [2.265, 8.369, -10.023], [-6.5, 8.909, -9.718], [-2.175, 12.997, -9.524], [0.021, 4.376, -8.577], [-0.114, 8.66, -8.636], [-4.201, 8.605, -8.429], [-4.156, 4.304, -8.308], [-4.487, 12.98, -8.294], [4.261, 8.647, -8.271], [-0.018, 2.244, -6.904], [-0.022, 6.52, -6.984], [0.015, 10.722, -6.915], [-4.292, 6.496, -6.858], [-4.324, 10.77, -6.864], [-4.333, 15.136, -6.804], [-6.486, 6.486, -5.35], [-6.486, 10.809, -5.35], [2.162, 6.486, -5.35], [-2.162, 2.162, -5.35], [-2.162, 6.486, -5.35], [-2.162, 10.809, -5.35], [-6.486, 8.647, -3.822], [-6.486, 12.971, -3.822], [2.162, 8.647, -3.822], [-2.162, 4.324, -3.822], [-2.162, 8.647, -3.822], [-2.162, 12.971, -3.822], [-4.324, 4.324, -2.293], [-4.324, 8.647, -2.293], [-4.324, 12.971, -2.293], [4.324, 8.647, -2.293], [0.0, 4.324, -2.293], [0.0, 8.647, -2.293], [-4.324, 6.486, -0.764], [-4.324, 10.809, -0.764], [-4.324, 15.133, -0.764], [0.0, 2.162, -0.764], [0.0, 6.486, -0.764], [0.0, 10.809, -0.764], [-2.162, 2.162, 0.764], [-2.162, 6.486, 0.764], [-2.162, 10.809, 0.764], [-6.486, 6.486, 0.764], [-6.486, 10.809, 0.764], [2.162, 6.486, 0.764], [-2.162, 4.324, 2.293], [-2.162, 8.647, 2.293], [-2.162, 12.971, 2.293], [-6.486, 8.647, 2.293], [-6.486, 12.971, 2.293], [2.162, 8.647, 2.293], [4.324, 8.647, 3.822], [0.0, 4.324, 3.822], [0.0, 8.647, 3.822], [0.0, 12.971, 3.822], [-4.324, 8.647, 3.822], [-4.324, 12.971, 3.822], [0.0, 2.162, 5.35], [0.0, 6.486, 5.35], [0.0, 10.809, 5.35], [-4.324, 6.486, 5.35], [-4.324, 10.809, 5.35], [-4.324, 15.133, 5.35], [-6.5, 6.462, 6.865], [-6.46, 10.808, 6.888], [2.16, 6.454, 7.01], [2.156, 10.735, 6.85], [-2.167, 6.524, 6.82], [-2.163, 10.89, 6.908], [-2.354, 4.3, 8.248], [-1.951, 8.655, 8.305], [-6.521, 8.647, 8.374], [2.045, 8.694, 8.52], [-2.074, 13.066, 8.522], [-6.38, 12.855, 8.582], [-0.161, 3.813, 9.527], [-4.169, 8.772, 9.537], [-0.142, 6.545, 10.471], [-3.673, 4.718, 10.558], [3.406, 8.285, 10.714], [-2.866, 11.709, 10.729], [-6.309, 9.927, 10.788], [-5.402, 12.342, 11.236], [-1.774, 14.072, 11.251], [0.838, 8.965, 11.282], [-2.735, 7.201, 11.348], [-0.009, 2.05, 11.427], [-3.975, 9.76, 11.891], [-0.547, 11.482, 11.936], [-1.34, 4.585, 11.943], [-7.466, 7.982, 12.026], [2.091, 6.333, 12.041], [1.944, 10.937, 12.262], [-4.111, 14.291, 12.284], [-1.476, 9.178, 12.346], [-4.996, 7.364, 12.371], [1.126, 3.98, 12.513], [-4.813, 11.462, 13.511], [-1.346, 13.177, 13.516], [1.26, 8.072, 13.566], [-2.24, 6.229, 13.588], [0.405, 0.996, 13.662], [-3.086, 3.75, 14.204], [-5.727, 8.928, 14.246], [-2.306, 10.682, 14.253], [-4.898, 15.79, 14.269], [0.29, 5.53, 14.326], [-0.988, 8.119, 14.762], [-3.547, 13.277, 14.784], [2.512, 9.821, 14.88], [-4.452, 6.338, 14.833], [-6.997, 11.571, 14.865], [2.531, 5.353, 15.512], [-0.045, 10.584, 15.453], [-6.985, 7.086, 15.471], [-0.921, 3.646, 15.5], [-3.516, 8.824, 15.469], [-0.19, 6.523, 16.623], [-2.766, 11.675, 16.585], [3.306, 8.186, 16.6], [-3.624, 4.736, 16.581], [-6.197, 9.918, 16.595], [-5.281, 12.384, 17.216], [0.752, 8.942, 17.188], [-1.833, 14.117, 17.2], [-0.096, 2.016, 17.2], [-2.696, 7.213, 17.197], [2.064, 6.346, 17.879], [-0.538, 11.54, 17.848], [-7.43, 8.076, 17.864], [-1.419, 4.625, 17.872], [-3.974, 9.807, 17.866], [1.125, 3.862, 18.46], [-1.453, 9.066, 18.456], [-4.051, 14.248, 18.462], [1.997, 10.792, 18.453], [-4.917, 7.331, 18.464], [1.25, 7.977, 19.58], [-1.353, 13.16, 19.59], [0.375, 1.044, 19.579], [-2.212, 6.252, 19.601], [-4.816, 11.421, 19.594], [0.307, 5.491, 20.168], [-2.26, 10.699, 20.175], [-4.85, 15.894, 20.182], [-3.154, 3.76, 20.184], [-5.71, 8.971, 20.193], [-0.949, 8.121, 20.852], [-3.6, 13.288, 20.839], [2.467, 9.83, 20.848], [-4.433, 6.369, 20.852], [-7.079, 11.536, 20.854], [2.538, 5.372, 21.428], [-0.05, 10.566, 21.477], [-6.963, 7.12, 21.46], [-0.912, 3.604, 21.446], [-3.486, 8.837, 21.451], [-0.148, 6.469, 22.543], [-2.78, 11.67, 22.544], [3.323, 8.206, 22.573], [-3.637, 4.719, 22.573], [-6.205, 9.946, 22.575], [-5.341, 12.366, 23.187], [0.792, 8.988, 23.272], [-1.845, 14.144, 23.202], [-0.219, 1.986, 23.295], [-2.661, 7.229, 23.208]]}, "structure_relaxed_in_r2scan": {"lattice_angstrom": [[4.324, 8.647, 0.0], [-8.647, 8.647, 0.0], [-0.162, 3.034, 39.251]], "species": ["Pt", "Pt", "Pt", "Pt", "Pt", "Ge", "Ge", "Ge", "Ge", "Ge", "Ge", "Ge", "Ge", "Ge", "Ge", "Pt", "Pt", "Pt", "Pt", "Pt", "Pt", "Pt", "Pt", "Pt", "Pt", "Zn", "Zn", "Zn", "Zn", "Zn", "Zn", "Te", "Te", "Te", "Te", "Te", "Te", "Zn", "Zn", "Zn", "Zn", "Zn", "Zn", "Te", "Te", "Te", "Te", "Te", "Te", "Zn", "Zn", "Zn", "Zn", "Zn", "Zn", "Te", "Te", "Te", "Te", "Te", "Te", "Zn", "Zn", "Zn", "Zn", "Zn", "Zn", "Te", "Te", "Te", "Te", "Te", "Te", "Zn", "Zn", "Zn", "Zn", "Zn", "Zn", "Te", "Te", "Te", "Te", "Te", "Te", "Zn", "Zn", "Zn", "Zn", "Zn", "Zn", "Te", "Te", "Te", "Te", "Te", "Te", "Zn", "Zn", "Zn", "Zn", "Zn", "Zn", "Te", "Te", "Te", "Te", "Te", "Te", "Zn", "Zn", "Te", "Zn", "Zn", "Zn", "Zn", "Pt", "Pt", "Pt", "Pt", "Pt", "Pt", "Pt", "Pt", "Pt", "Pt", "Ge", "Ge", "Ge", "Ge", "Ge", "Ge", "Ge", "Ge", "Ge", "Ge", "Pt", "Pt", "Pt", "Pt", "Pt", "Pt", "Pt", "Pt", "Pt", "Pt", "Ge", "Ge", "Ge", "Ge", "Ge", "Ge", "Ge", "Ge", "Ge", "Ge", "Pt", "Pt", "Pt", "Pt", "Pt", "Pt", "Pt", "Pt", "Pt", "Pt", "Ge", "Ge", "Ge", "Ge", "Ge", "Ge", "Ge", "Ge", "Ge", "Ge", "Pt", "Pt", "Pt", "Pt", "Pt", "Pt", "Pt", "Pt", "Pt", "Pt", "Ge", "Ge", "Ge", "Ge", "Ge", "Ge", "Ge", "Ge", "Ge", "Ge", "Pt", "Pt", "Pt", "Pt", "Pt"], "cartesian_positions_angstrom": [[-1.184, 1.663, -15.51], [-6.363, 11.986, -15.476], [-0.487, 8.492, -15.41], [-3.771, 6.845, -15.382], [-2.893, 13.825, -15.383], [-0.429, 12.977, -14.85], [-7.366, 9.343, -14.758], [-1.278, 6.05, -14.718], [-3.89, 11.078, -14.79], [2.294, 7.516, -14.392], [1.463, 4.751, -13.564], [-1.866, 3.102, -13.552], [-4.658, 8.279, -13.524], [-1.166, 10.075, -13.543], [-3.76, 15.069, -13.321], [1.298, 9.511, -13.457], [0.572, 2.447, -13.228], [-4.612, 12.704, -13.18], [-5.479, 5.935, -13.088], [-2.079, 7.644, -12.902], [0.132, 11.992, -12.71], [-0.787, 5.066, -12.529], [-3.428, 10.136, -12.519], [-6.949, 8.476, -12.448], [2.606, 6.302, -12.046], [-2.336, 12.45, -12.037], [0.322, 7.423, -12.161], [3.554, 9.366, -12.037], [-3.29, 5.67, -11.819], [-5.911, 10.898, -11.766], [-6.217, 6.557, -10.776], [-2.316, 8.766, -10.313], [-6.368, 12.992, -10.066], [-2.156, 3.999, -10.03], [2.268, 8.356, -10.038], [-6.541, 8.909, -9.704], [-2.169, 13.011, -9.492], [0.037, 4.391, -8.561], [-0.111, 8.661, -8.649], [-4.236, 8.559, -8.459], [-4.128, 4.312, -8.32], [-4.472, 12.956, -8.283], [4.243, 8.631, -8.256], [-0.015, 2.24, -6.896], [-0.014, 6.535, -6.984], [0.014, 10.724, -6.924], [-4.288, 6.483, -6.852], [-4.318, 10.73, -6.872], [-4.34, 15.12, -6.796], [-6.486, 6.486, -5.35], [-6.486, 10.809, -5.35], [2.162, 6.486, -5.35], [-2.162, 2.162, -5.35], [-2.162, 6.486, -5.35], [-2.162, 10.809, -5.35], [-6.486, 8.647, -3.822], [-6.486, 12.971, -3.822], [2.162, 8.647, -3.822], [-2.162, 4.324, -3.822], [-2.162, 8.647, -3.822], [-2.162, 12.971, -3.822], [-4.324, 4.324, -2.293], [-4.324, 8.647, -2.293], [-4.324, 12.971, -2.293], [4.324, 8.647, -2.293], [0.0, 4.324, -2.293], [0.0, 8.647, -2.293], [-4.324, 6.486, -0.764], [-4.324, 10.809, -0.764], [-4.324, 15.133, -0.764], [0.0, 2.162, -0.764], [0.0, 6.486, -0.764], [0.0, 10.809, -0.764], [-2.162, 2.162, 0.764], [-2.162, 6.486, 0.764], [-2.162, 10.809, 0.764], [-6.486, 6.486, 0.764], [-6.486, 10.809, 0.764], [2.162, 6.486, 0.764], [-2.162, 4.324, 2.293], [-2.162, 8.647, 2.293], [-2.162, 12.971, 2.293], [-6.486, 8.647, 2.293], [-6.486, 12.971, 2.293], [2.162, 8.647, 2.293], [4.324, 8.647, 3.822], [0.0, 4.324, 3.822], [0.0, 8.647, 3.822], [0.0, 12.971, 3.822], [-4.324, 8.647, 3.822], [-4.324, 12.971, 3.822], [0.0, 2.162, 5.35], [0.0, 6.486, 5.35], [0.0, 10.809, 5.35], [-4.324, 6.486, 5.35], [-4.324, 10.809, 5.35], [-4.324, 15.133, 5.35], [-6.496, 6.485, 6.846], [-6.456, 10.822, 6.876], [2.165, 6.453, 7.023], [2.15, 10.741, 6.849], [-2.174, 6.525, 6.821], [-2.16, 10.906, 6.918], [-2.376, 4.302, 8.248], [-1.977, 8.652, 8.305], [-6.517, 8.673, 8.352], [2.054, 8.704, 8.524], [-2.109, 13.106, 8.483], [-6.364, 12.844, 8.58], [-0.168, 3.866, 9.526], [-4.191, 8.837, 9.532], [-0.108, 6.547, 10.45], [-3.679, 4.766, 10.575], [3.404, 8.318, 10.719], [-2.875, 11.74, 10.728], [-6.34, 9.985, 10.78], [-5.381, 12.357, 11.241], [-1.778, 14.072, 11.249], [0.786, 8.954, 11.308], [-2.698, 7.253, 11.329], [-0.078, 2.09, 11.431], [-3.984, 9.762, 11.896], [-0.56, 11.528, 11.944], [-1.328, 4.655, 11.987], [-7.446, 8.051, 12.041], [2.076, 6.349, 12.028], [1.893, 10.993, 12.169], [-4.148, 14.419, 12.016], [-1.489, 9.231, 12.33], [-5.0, 7.371, 12.292], [1.154, 3.953, 12.505], [-4.806, 11.458, 13.509], [-1.426, 13.164, 13.53], [1.232, 8.039, 13.594], [-2.284, 6.254, 13.592], [0.376, 0.994, 13.671], [-3.015, 3.702, 14.215], [-5.672, 8.857, 14.248], [-2.229, 10.616, 14.275], [-4.791, 15.655, 14.219], [0.374, 5.484, 14.328], [-1.012, 8.023, 14.834], [-3.551, 13.123, 14.907], [2.518, 9.714, 14.912], [-4.47, 6.247, 14.838], [-6.988, 11.468, 14.882], [2.576, 5.33, 15.504], [0.002, 10.582, 15.454], [-6.964, 7.051, 15.467], [-0.887, 3.644, 15.511], [-3.502, 8.813, 15.488], [-0.124, 6.481, 16.614], [-2.685, 11.604, 16.617], [3.388, 8.14, 16.563], [-3.563, 4.715, 16.576], [-6.126, 9.882, 16.59], [-5.331, 12.382, 17.23], [0.707, 8.954, 17.198], [-1.859, 14.124, 17.217], [-0.143, 2.011, 17.206], [-2.736, 7.205, 17.21], [2.122, 6.408, 17.872], [-0.479, 11.588, 17.875], [-7.389, 8.126, 17.879], [-1.361, 4.676, 17.904], [-3.93, 9.846, 17.905], [1.13, 3.807, 18.485], [-1.446, 9.012, 18.485], [-4.04, 14.197, 18.478], [2.007, 10.732, 18.484], [-4.906, 7.27, 18.499], [1.238, 7.961, 19.58], [-1.367, 13.147, 19.602], [0.334, 1.018, 19.584], [-2.232, 6.231, 19.62], [-4.872, 11.403, 19.596], [0.418, 5.454, 20.18], [-2.163, 10.66, 20.194], [-4.762, 15.843, 20.196], [-3.058, 3.709, 20.2], [-5.62, 8.913, 20.216], [-0.951, 8.036, 20.87], [-3.626, 13.192, 20.851], [2.452, 9.73, 20.891], [-4.437, 6.265, 20.895], [-7.113, 11.425, 20.886], [2.575, 5.378, 21.462], [-0.009, 10.565, 21.523], [-6.928, 7.118, 21.506], [-0.891, 3.633, 21.481], [-3.448, 8.861, 21.487], [-0.091, 6.481, 22.577], [-2.762, 11.648, 22.554], [3.378, 8.187, 22.613], [-3.608, 4.693, 22.624], [-6.159, 9.921, 22.594], [-5.383, 12.35, 23.183], [0.796, 9.001, 23.312], [-1.869, 14.126, 23.213], [-0.253, 2.009, 23.271], [-2.679, 7.27, 23.211]]}}], "notes_on_the_results": {"notes": ["in cell 1 the two interfaces together are rich in the semiconductor's anions, as the search could choose among a face's endings and add atoms; a real contact with fewer to draw on could have another barrier", "the search could add or remove atoms at the chemical potentials given, as if from a reservoir, and the interface energy includes what that gained; had the two crystals been their only source, with pure elements left over, the same cells would give 1.29 J/m², or less if those elements reacted in turn", "the calculated gap is 0.2 to 0.4 eV narrower than the measured one"]}, "run_times": ["structure search with the learned potential PET-MAD, 3 runs (69 to 201 atoms): 511 to 1,381 s each on 16 vCPUs (AMD EPYC, Intel Xeon).", "r²SCAN relaxation in our DFT code, 2 runs (189 to 201 atoms): 232 to 317 s each on 60 vCPUs (AMD EPYC, Intel Xeon).", "r²SCAN single point in our DFT code (189 atoms): 1,095 s on 60 vCPUs (Intel Xeon).", "r²SCAN relaxation in our DFT code (69 atoms): 54 s on 16 vCPUs (AMD EPYC).", "r²SCAN single point in our DFT code (69 atoms): 56 s on 16 vCPUs (AMD EPYC).", "r²SCAN single point in our DFT code (201 atoms): 211 s on 60 vCPUs (Intel Xeon)."]}